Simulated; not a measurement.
{"formula": "KBr", "space_group": "Fm-3m", "property": "the optical frequencies, with the atoms that move in each", "method": {"name": "lattice dynamics at Γ, starting from the crystal as relaxed in PBE0", "program": "our DFT code", "run_in": "PBE0", "as_run": ["Our DFT code calculated the vibrations at Γ by perturbation theory in PBE0, for the relaxed crystal."], "in_general": "The harmonic frequencies at the zone centre of the primitive cell are calculated in the ground state's own method and magnetic order, for a metal or an insulator. They leave out the longitudinal shift, anharmonicity and the rest of the zone, so they can't show that a crystal is stable. Against 15 or more crystals' measurements, r²SCAN's and HSE06's highest frequency was typically 2 or 3% off, more if soft. Our DFT code gives the force constants, or VASP the forces on displaced atoms, from which our own scripts take them. The scripts impose the crystal's symmetry and the acoustic sum rule, and find the modes."}, "notes": ["Our DFT code calculated the vibrations at Γ by perturbation theory in PBE0, for the relaxed crystal."], "values": {"lowest_optical_vibration_at_Γ_in_cm⁻¹": 105, "highest_vibration_at_Γ_without_the_longitudinal_shift_in_cm⁻¹": 105}, "structure": {"cell": {"a": 6.661}, "sites": [["K", "4a", 0, 0, 0], ["Br", "4b", 0.5, 0.5, 0.5]], "relaxed_in": "PBE0", "starting_structure": "a measured one from the Crystallography Open Database"}, "notes_on_the_results": {"notes": ["Optical vibrations at Γ in cm⁻¹: 105 (×3). Its kinetic energy is 67% K and 33% Br. In a polar crystal these are the transverse frequencies.", "Each element's frequency in cm⁻¹, if one of its atoms moved in every primitive cell, all in step, with the other atoms held, as a root mean square over sites and directions: K 86 and Br 60. The root mean square of all the frequencies at Γ, with the three acoustic ones as zero, is 74 cm⁻¹."]}, "run_times": {"this_calculation": ["Our DFT code, PBE0 DFPT Γ-point phonons with their ground state (2 atoms, 5×5×5 k-mesh): 42 s on 16 vCPUs (Intel Xeon)."]}}